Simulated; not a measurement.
{"formula": "W2MoSe4S2", "space_group": "P3m1", "property": "spin–orbit splittings at the band edges", "method": {"name": "r²SCAN with spin–orbit coupling", "program": "dft", "known_error": "In our tests on 11 semiconductors with no atom heavier than tellurium, r²SCAN's split-off energies were typically 5% under the measured ones (in Carrier and Wei, arXiv:cond-mat/0403409), while its gaps are usually too narrow, and its spin splittings have had only one test against measurement (Sakano et al., arXiv:1205.3005)."}, "notes": ["The bands, and so the gap, were made self-consistent with spin–orbit coupling, with no atom moved.", "The remaining notes are on the crystal's structure and ground state.", "With spin–orbit coupling a gap in r²SCAN+rVV10 is usually too narrow, so it needn't be nearer the real one than the gap without."], "caution": "The crystal's structure or ground state is in some doubt; see the notes after the results.", "values": {"r²SCAN_gap_without_the_coupling_eV": 0.44, "r²SCAN_gap_with_the_coupling_eV": 0.29, "valence_top_at": "H", "conduction_bottom_at": "H", "valence_spin_splitting_meV": 26, "conduction_spin_splitting_meV": 3}, "structure": {"cell": {"a": 3.256, "c": 19.962}, "sites": [["W", "1a", 0, 0, 0], ["W", "1b", "1/3", "2/3", 0.3314], ["Mo", "1a", 0, 0, 0.6506], ["Se", "1a", 0, 0, 0.2471], ["Se", "1a", 0, 0, 0.4156], ["Se", "1b", "1/3", "2/3", 0.0842], ["Se", "1b", "1/3", "2/3", 0.9158], ["S", "1b", "1/3", "2/3", 0.574], ["S", "1b", "1/3", "2/3", 0.7273]], "relaxed_in": "r²SCAN+rVV10", "starting_structure": "a calculated one from the Alexandria database"}, "ground_state": {"method": "r²SCAN+rVV10", "program": "dft", "energy_above_hull_meV_per_atom": 41, "magnetic_order": "none"}, "notes_on_the_results": {"notes": ["Without the coupling, neither edge is a threefold level that lies clear of the other bands, so no split-off energy is given.", "Spins at the valence edge: the band's two branches lie 26 meV apart, with their spins along [0 0 1]. The edge is a valley away from the k-points at which time reversal makes them meet, so it has no linear coefficient.", "Spins at the conduction edge: the band's two branches lie 3.1 meV apart. The edge is a valley away from the k-points at which time reversal makes them meet, so it has no linear coefficient.", "The remaining notes are on the crystal's structure and ground state.", "In r²SCAN+rVV10, a gap as narrow as this crystal's is often half the real one, or less."]}, "run_times": {"this_property": ["r²SCAN single point, 2 runs (9 atoms): 7 s (98 k-points) and 14 s (288 k-points) on 4 vCPUs (AMD EPYC).", "r²SCAN single point with band energies, 3 runs (9 atoms, 144 k-points): from 11 s (bands at 9 k-points) to 34 s (bands at 105 k-points) on 4 vCPUs (AMD EPYC), summing to 62 s.", "r²SCAN+SOC single point with band energies (9 atoms, 144 k-points, with a search for the band edges over many further k-points): 34 s on 16 vCPUs (AMD EPYC).", "Together these used 15 vCPU-minutes."]}}